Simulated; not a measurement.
{"formula": "CaIr4In2Sn4", "space_group": "I-42m", "property": "Mössbauer parameters", "of": {"nucleus": "119Sn"}, "method": {"name": "r²SCAN", "program": "dft", "known_error": "In our tests its isomer shifts missed 27 measured ones by 0.12 mm/s on average, and its splittings were typically a quarter off, and too large for tin(II)."}, "notes": ["The parameters are for atoms at rest. Velocities are for the γ ray of 23.87 keV. The splitting has the sign of eQVzz, for the excited level's tabulated quadrupole moment Q of −132 mb (Stone, IAEA, INDC(NDS)-0833, 2021).", "The isomer shift is against CaSnO₃ or SnO₂, from the density at the nucleus by a straight line that is fitted to the measured shifts of 27 sites. How well it ranks similar crystals hasn't been tested.", "Spin–orbit coupling is left out, which can move the gradients at and beside Ir, In and Sn. In our tests it moved some heavy elements' by next to nothing, and Bi's in Bi₂Se₃ by over half."], "caution": "The crystal's structure or ground state is in some doubt; see the notes after the results.", "values": {"sites": {"Sn": {"isomer_shift_mm_per_s": 1.78, "quadrupole_splitting_mm_per_s": 2.37, "Vzz_1e21_V_per_m2": -28.6, "asymmetry": 0.01, "Vzz_axis": "towards a neighbouring Ir"}}}, "structure": {"cell": {"a": 6.998, "c": 9.658}, "sites": [["Ca", "2a", 0, 0, 0], ["Ir", "8i", 0.17, 0.17, 0.417], ["In", "4c", 0, 0.5, 0], ["Sn", "8i", 0.1766, 0.1766, 0.7029]], "relaxed_in": "r²SCAN", "starting_structure": "a calculated one, made by putting other elements into a structure from the Materials Project or the Crystallography Open Database and relaxing it with the learned potential PET-OMat"}, "ground_state": {"method": "r²SCAN", "program": "dft", "energy_above_hull_meV_per_atom": 0, "magnetic_order": "none"}, "notes_on_the_results": {"notes": ["By Löwdin's projections, Sn's valence shell holds 1.40 s and 2.64 p electrons, of which the p orbital along the axis of Vzz holds 1.06 electrons, and the two across it 0.79 each on average. These counts move charge from anions to cations, so they compare only between sites with like neighbours, and to about 0.03 electron. In our tests such counts followed large changes of a gradient, but not always those of about 10%. In a few test crystals an s electron was worth about +3.6 mm/s of shift, and a p electron −0.4.", "The remaining notes are on the crystal's structure and ground state.", "The ground state's bands, in r²SCAN, touch or overlap only slightly, and that functional can close a real gap.", "Spin–orbit coupling takes the ground state's density of states at the Fermi level from 0.06 to 0.11 per eV per atom."]}, "run_times": {"this_property": ["r²SCAN single point with electric field gradients (11 atoms, 9×9×9 k-mesh): 13 s on 16 vCPUs (AMD EPYC).", "r²SCAN single point with electric field gradients (11 atoms, 7×7×7 k-mesh): 26 s on 4 vCPUs (AMD EPYC).", "r²SCAN single point (11 atoms, 7×7×7 k-mesh): 40 s on 4 vCPUs (AMD EPYC).", "Together these used 7.9 vCPU-minutes."]}}